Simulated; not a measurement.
{"formula": "CsNO2", "space_group": "P3_121", "property": "point defect", "of": {"defect": "Cl on O's site"}, "method": {"name": "r²SCAN supercell at one k-point, searched from several starting structures in PBEsol, corrected for its size, and set against HSE06's band edges", "program": "VASP 6.6.1, with our DFT code for the band edges and the permittivity, and pydefect 0.10.1 for the correction"}, "notes": ["Charges from +1 to −1 were calculated, in a supercell of 48 atoms whose images lie 9.9 Å apart. There, at one mean-value k-point, away from Γ, VASP relaxed twelve defect structures with PBEsol, and then, with r²SCAN, the best at each charge that the defect held. A relaxation stops, often at its first step in the second functional, once it is predicted to gain under 4 meV more in the first or 8 meV in the second, and that gain is counted. One that runs out of steps may have up to 50 meV left. The size correction (after Kumagai and Oba) uses a static permittivity of 6.1 to 6.8 by axis.", "The remaining notes are on the crystal's structure and ground state.", "The gap in r²SCAN is typically 20 to 30% too narrow, by our tests."], "caution": "Some of these results are doubtful; see the notes after them.", "values": {"host_band_gap_eV": 4.29, "stable_charges": [1, 0], "further_charges_may_be_stable": true, "transition_levels": [{"charges": "+1/0", "above_valence_band_eV": 0.8, "below_conduction_band_eV": 3.5}], "formation_energy_with_fermi_level_at_valence_band_top_eV": {"+1": 2.27, "0": 3.07}, "formation_energy_with_fermi_level_in_mid_gap_eV": 3.07, "growth_for_these_energies": {"chemical_potentials_from_elements_at_0_K_eV": {"Cl": -3.51, "O": -1.4}, "in_equilibrium_with": ["solid CsNO₃", "solid Cs₆OCl₄ from the Materials Project", "solid Cs₃NO₄ from the Materials Project"]}, "unpaired_electrons": {"+1": 0, "0": 1}}, "structure": {"cell": {"a": 5.934, "c": 7.889}, "sites": [["Cs", "3a", 0.303, 0, "1/3"], ["N", "3b", 0.3166, 0, "5/6"], ["O", "6c", 0.1087, 0.4847, 0.0524]], "relaxed_in": "r²SCAN", "starting_structure": "a calculated one from the Materials Project"}, "ground_state": {"method": "r²SCAN", "program": "our DFT code", "energy_above_hull_meV_per_atom": 0, "magnetic_order": "none"}, "notes_on_the_results": {"notes": ["Aligned by the mean electrostatic potential, HSE06's valence-band top lies 0.87 eV below r²SCAN's, and its conduction-band bottom 0.64 eV above r²SCAN's, whose gap is 2.79 eV with the supercell's settings. Unless it is said below, a deep level stays put while those edges move, so its depth changes by that edge's shift.", "At a charge of +1, it has 1 N at 2.10 Å, where O had 1 N at 1.26 Å, and one N atom has moved 1.0 Å away from the defect's site. At a charge of 0, with one unpaired electron and 96% of the atoms' spin on one N and one O, it has 1 N at 2.31 Å and 2 Cs at 3.30 Å, where O had 1 N at 1.26 Å and 2 Cs at 3.09 to 3.19 Å, and one N atom has moved 1.1 Å away from the defect's site. At a charge of −1, with two unpaired electrons and 95% of the atoms' spin on one N and one O, it has 3 N at 3.03 to 3.77 Å, 3 O at 3.07 to 3.50 Å and 6 Cs at 3.17 to 4.06 Å, where O had 2 N at 1.26 to 3.18 Å, 3 O at 2.12 to 3.38 Å and 5 Cs at 3.09 to 4.22 Å, and lies 0.4 Å off the site, and one N atom has moved 1.6 Å away from the defect's site.", "By these energies the crystal can't form from N₂ and O₂ at 1000 K and 1 bar (−1.03 eV for N and −1.10 eV for O), so the growth that needs the least of those gases is taken, whether or not it is the best.", "The following capture's numbers are only for information, and aren't settled, since the energy of one of its two charges isn't. At a charge of −1 the defect can capture a hole from the valence-band top, which frees 2.69 eV. The atoms then move, by 8.3 amu^½ Å in mass-weighted distance, and give 1.41 eV to phonons, so the emission peaks at 1.28 eV. Of that relaxation, 0.36 eV is the correction for the cell's size, mostly for the ions' polarisation beyond it. The motion and its forces are only those within the cell. By the forces that set off that motion, the phonons' mean energy is 80 meV, and so the Huang–Rhys factor is 18. That makes the band 0.79 eV wide at half its height in the cold, and 0.83 eV at 300 K. The two states' parabolas cross 0.29 eV up, which is the classical barrier to capture without light. Any error in HSE06's gap passes into these energies.", "At a charge of −1, but for the move of the conduction-band bottom to HSE06's, electrons are bound hardly more deeply than in the perfect crystal, if at all, and may lie on the host. So that charge isn't counted. Whether a charge more negative than 0 is stable isn't known, since that turns on an energy that this method can't give.", "These numbers aren't settled, and are only for information. With the Fermi level at the valence-band top, the formation energy came out at 5.76 eV at a charge of −1. Counted from the valence-band top, the runs put the level (0/−1) at 2.69 eV.", "The level (+1/0) lies inside r²SCAN's own valence band, and would leave the gap if it moved with that edge to HSE06's. By this method, the last hole at a charge of +1 is bound hardly more deeply, if at all, than one that traps itself in the perfect crystal, which gains 1.28 eV with its self-interaction avoided. So it may belong or pass to the host, and that charge may not be stable. Each charge's spin was chosen at a k-point that splits degenerate levels, and in PBEsol unless another came close there, so a higher one may be the true one. Only the nearest neighbours are listed, so longer bonds may be left out. HSE06 often makes so wide a gap too narrow, by a few tenths of an eV or, in the widest, by over 2 eV, so levels may lie further from one edge or both than is given, and one just inside the true gap may be missed. The edges' error also passes into the formation energies of charged states, and of those with a shallow or localised carrier."], "on_the_method": {"known_error": "Twenty donors' levels were 0.15 eV from measured ones on average, but the seven deeper than 0.1 eV were 0.4 off and the worst 1.4; formation energies were 0.5 eV off for Schottky and Frenkel pairs, nearly all in halides, and a like calculation of neutral oxygen vacancies was 0.8 eV off."}}, "run_times": {"this_property": ["Our DFT code, r²SCAN single point (12 atoms, 36 k-points): 9 s on 4 vCPUs (Intel Xeon).", "Our DFT code, HSE06 single point with band energies (12 atoms, 36 k-points, bands at 3 k-points): 27 s on 16 vCPUs (AMD EPYC).", "Our DFT code, r²SCAN single point with band energies (12 atoms, 100 k-points, bands at 4 k-points): 20 s on 4 vCPUs (Intel Xeon).", "Our DFT code, r²SCAN DFPT Γ-point phonons, permittivity and Born charges with their ground state (12 atoms, 100 k-points, further k-points of its own for the field's response): 17 s on 16 vCPUs (AMD EPYC).", "pydefect, finite-size charge corrections, 12 runs: 2 to 3 s each on 4 vCPUs, summing to 30 s.", "Its runs, timed or not, include those on the perfect crystal, and any on an element, but not those behind its hull of competing phases."]}}